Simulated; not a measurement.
{"material": "amorphous Mg₀.₈B₀.₂O₀.₈N₀.₂ on Ge", "family": "amorphous insulators on silicon, germanium and other cubic channels", "design": {"channel": "Ge", "host": "Mg", "guest": "B", "share": 0.2, "nitrogen": 0.2}, "what": "one periodic stack of amorphous Mg₀.₈B₀.₂O₀.₈N₀.₂ and Ge(001), with two interfaces", "formula": "Mg68B17Ge88N21O78", "method": "A stack is periodic, with two abrupt interfaces on Ge(001), and has no native oxide, interlayer, hydrogen or fixed charge. The insulator has just enough extra anions to take the electrons of the faces' cut bonds. The insulator was melted and quenched between the faces by the learned potential PET-MAD, with every mass set to 25 u, under restraints that keep the channel whole, its back bonds free of anions, the anions apart and the film unpolarised. Then r²SCAN relaxed it for up to about eight steps at one k-point, with the channel's inner planes held, and lined up the two sides by the potentials at their atoms. The insulator's edges are medians over 6 cells of the glass alone, which PET-MAD quenched and r²SCAN relaxed. They are from PBE0 with 1/ε∞ of exact exchange, in one snapshot of PET-MAD's zero-point and 300 K vibrations. The channel's edges are HSE06's at r²SCAN's lattice, with the valence edge raised as spin–orbit coupling raises r²SCAN's. The code is our DFT code, but for the channel's lattice and spin–orbit shift and the glass's ε∞, which are VASP's.", "check_against_measurements": {"summary": "This method failed its check, against internal photoemission from one group on 12 channels and photoemission from seven groups on silicon. Between channels, a change in the insulator's conduction edge over the channel's valence edge was 0.68 eV off (root mean square), where 0.5 was allowed and predicting no change gives 0.70. A change of insulator was 0.69 eV off for electrons, against 0.64, and 0.87 for holes, against 0.92. Without silica, both were about twice as far off as predicting no change. Against internal photoemission, the conduction edges of insulators other than silica lay 0.5 eV too low on silicon, on average, and 0.5 eV too high on germanium. Barriers for holes were 0.7 eV too high on average, and Al₂O₃'s and HfO₂'s on silicon 0.9 to 2.3 eV too high. Nine of the alloy channels weren't compared, SiGe among them. The channel's gap, which the barrier for electrons subtracts, is unchecked, as are the density, the permittivity and the bonds.", "properties": {}}, "caveats": ["The potential feels no long-range field, and it sets where the ions near the interface end up, and so the interface's dipole. Melting eight pairs again in r²SCAN moved their mean barriers by up to 0.7 eV, and the standard errors leave that out.", "A stack has a gap if r²SCAN gives it over 0.3 eV at its one k-point. The others are averaged in, and the mean is unsound if they are the majority.", "By our own rule, a cell is partly crystallised if its cations' strongest Bragg peak is over half a perfect crystal's. Glassy ones have 0.15 to 0.4 of it, and some lie between.", "The hybrid's gaps of these glasses can miss those of real films by about 2 eV either way. Silica's is 9.9 eV against a measured 8.9 (Afanas'ev and Stesmans, 2000)."], "this_stack": {"electron_barrier_ev": null, "hole_barrier_ev": null, "r2scan_gap_at_one_k_point_ev": 0.03}, "mean_of_all_stacks": {"electron_barrier_ev": null, "hole_barrier_ev": null, "percent_with_a_gap": 40.0}, "partly_crystallised": false, "strongest_bragg_peak_of_the_cations": 0.126, "mean_atom_of_the_channel_faces": {"bonds_to_insulator_anions": 1.75, "bonds_to_insulator_cations": 0.312, "bonds_along_the_face": 0.25, "share_with_under_four_bonds": 0.0}, "largest_force_left_ev_angstrom": 0.159, "quench_ps": 14.4, "structure_from_learned_potential": {"lattice_angstrom": [[11.361, 0.0, 0.0], [0.0, 11.361, 0.0], [0.0, 0.0, 33.027]], "sites_fractional": [["Ge", 0.9729, 0.967, 0.4264], ["Ge", 0.288, 0.2758, 0.4313], ["Ge", 0.9899, 0.479, 0.4324], ["Ge", 0.2873, 0.7595, 0.4343], ["Ge", 0.4591, 0.9916, 0.4344], ["Ge", 0.7677, 0.2611, 0.4268], ["Ge", 0.4744, 0.4951, 0.4248], ["Ge", 0.8187, 0.7998, 0.4341], ["Ge", 0.1289, 0.3685, 0.3897], ["Ge", 0.3743, 0.128, 0.3853], ["Ge", 0.1301, 0.8638, 0.3898], ["Ge", 0.3732, 0.631, 0.3821], ["Ge", 0.6263, 0.3811, 0.387], ["Ge", 0.8793, 0.1188, 0.3855], ["Ge", 0.6285, 0.8789, 0.3976], ["Ge", 0.8799, 0.6299, 0.3905], ["Ge", 0.0037, 0.25, 0.3446], ["Ge", 0.2466, 0.9988, 0.3451], ["Ge", 0.0044, 0.7466, 0.3446], ["Ge", 0.2439, 0.499, 0.3442], ["Ge", 0.5042, 0.2513, 0.344], ["Ge", 0.7428, 0.9973, 0.3462], ["Ge", 0.51, 0.7582, 0.3459], ["Ge", 0.7531, 0.5062, 0.3454], ["Ge", 0.125, 0.125, 0.301], ["Ge", 0.375, 0.375, 0.301], ["Ge", 0.125, 0.625, 0.301], ["Ge", 0.375, 0.875, 0.301], ["Ge", 0.625, 0.125, 0.301], ["Ge", 0.875, 0.375, 0.301], ["Ge", 0.625, 0.625, 0.301], ["Ge", 0.875, 0.875, 0.301], ["Ge", 0.0, 0.0, 0.258], ["Ge", 0.25, 0.25, 0.258], ["Ge", 0.0, 0.5, 0.258], ["Ge", 0.25, 0.75, 0.258], ["Ge", 0.5, 0.0, 0.258], ["Ge", 0.75, 0.25, 0.258], ["Ge", 0.5, 0.5, 0.258], ["Ge", 0.75, 0.75, 0.258], ["Ge", 0.125, 0.375, 0.215], ["Ge", 0.375, 0.125, 0.215], ["Ge", 0.125, 0.875, 0.215], ["Ge", 0.375, 0.625, 0.215], ["Ge", 0.625, 0.375, 0.215], ["Ge", 0.875, 0.125, 0.215], ["Ge", 0.625, 0.875, 0.215], ["Ge", 0.875, 0.625, 0.215], ["Ge", 0.0, 0.25, 0.172], ["Ge", 0.25, 0.0, 0.172], ["Ge", 0.0, 0.75, 0.172], ["Ge", 0.25, 0.5, 0.172], ["Ge", 0.5, 0.25, 0.172], ["Ge", 0.75, 0.0, 0.172], ["Ge", 0.5, 0.75, 0.172], ["Ge", 0.75, 0.5, 0.172], ["Ge", 0.125, 0.125, 0.129], ["Ge", 0.375, 0.375, 0.129], ["Ge", 0.125, 0.625, 0.129], ["Ge", 0.375, 0.875, 0.129], ["Ge", 0.625, 0.125, 0.129], ["Ge", 0.875, 0.375, 0.129], ["Ge", 0.625, 0.625, 0.129], ["Ge", 0.875, 0.875, 0.129], ["Ge", 0.0076, 0.9919, 0.085], ["Ge", 0.2483, 0.2591, 0.0841], ["Ge", 0.0027, 0.4979, 0.0836], ["Ge", 0.2542, 0.752, 0.0857], ["Ge", 0.4978, 0.0045, 0.0856], ["Ge", 0.7567, 0.2495, 0.0866], ["Ge", 0.501, 0.501, 0.0846], ["Ge", 0.7553, 0.754, 0.0867], ["Ge", 0.1335, 0.384, 0.035], ["Ge", 0.3885, 0.1475, 0.043], ["Ge", 0.1437, 0.8774, 0.0392], ["Ge", 0.3793, 0.6347, 0.0412], ["Ge", 0.6454, 0.3877, 0.0448], ["Ge", 0.8861, 0.1237, 0.0456], ["Ge", 0.6338, 0.8863, 0.0451], ["Ge", 0.8992, 0.6487, 0.0438], ["Ge", 0.0218, 0.2217, 0.9977], ["Ge", 0.2584, 0.0321, 1.0], ["Ge", 0.0663, 0.72, 0.9939], ["Ge", 0.2352, 0.549, 0.9933], ["Ge", 0.5436, 0.2506, 0.0006], ["Ge", 0.7361, 0.0323, 0.0025], ["Ge", 0.5318, 0.749, 0.0017], ["Ge", 0.7495, 0.5444, 0.0061], ["Mg", 0.3586, 0.3572, 0.9124], ["N", 0.195, 0.4719, 0.8822], ["B", 0.7986, 0.07, 0.5887], ["Mg", 0.9257, 0.297, 0.5818], ["O", 0.2842, 0.4682, 0.7233], ["O", 0.8813, 0.0533, 0.7519], ["Mg", 0.844, 0.6762, 0.8494], ["O", 0.0582, 0.1594, 0.8258], ["O", 0.2834, 0.6709, 0.4834], ["B", 0.5009, 0.548, 0.8003], ["O", 0.4292, 0.6069, 0.8271], ["Mg", 0.7901, 0.2209, 0.6578], ["O", 0.1164, 0.9549, 0.8969], ["N", 0.0682, 0.2136, 0.5567], ["O", 0.4845, 0.235, 0.5404], ["O", 0.8528, 0.7433, 0.4837], ["Mg", 0.0162, 0.5091, 0.8566], ["O", 0.8058, 0.1875, 0.5994], ["O", 0.5244, 0.6037, 0.4629], ["O", 0.7405, 0.5899, 0.7139], ["O", 0.78, 0.7722, 0.896], ["Mg", 0.1592, 0.3722, 0.5775], ["Mg", 0.0913, 0.1689, 0.4982], ["B", 0.2391, 0.4888, 0.7609], ["O", 0.2551, 0.4035, 0.7903], ["Mg", 0.8334, 0.3901, 0.7995], ["O", 0.7849, 0.3924, 0.6519], ["Mg", 0.6563, 0.97, 0.7056], ["O", 0.5663, 0.5969, 0.8985], ["O", 0.143, 0.0523, 0.6038], ["Mg", 0.8725, 0.3918, 0.9243], ["O", 0.0197, 0.6925, 0.8508], ["Mg", 0.7508, 0.6774, 0.7682], ["O", 0.3091, 0.2027, 0.6665], ["Mg", 0.4352, 0.3555, 0.5803], ["Mg", 0.4986, 0.7785, 0.7704], ["O", 0.5245, 0.8195, 0.9521], ["N", 0.4962, 0.838, 0.7057], ["Mg", 0.5236, 0.2965, 0.4864], ["O", 0.1919, 0.3779, 0.6517], ["N", 0.3534, 0.7613, 0.5486], ["B", 0.5485, 0.6087, 0.6169], ["B", 0.1328, 0.1129, 0.5667], ["Mg", 0.7635, 0.7081, 0.5327], ["N", 0.2212, 0.642, 0.6286], ["Mg", 0.014, 0.5611, 0.7594], ["Mg", 0.888, 0.6537, 0.9284], ["B", 0.1446, 0.3561, 0.8936], ["O", 0.6396, 0.0233, 0.7664], ["O", 0.0354, 0.9632, 0.6901], ["O", 0.7018, 0.2232, 0.4766], ["Mg", 0.108, 0.2949, 0.7917], ["O", 0.9612, 0.2, 0.672], ["O", 0.9153, 0.6209, 0.5501], ["Mg", 0.0109, 0.6818, 0.5022], ["Mg", 0.6474, 0.7187, 0.9283], ["O", 0.4883, 0.0943, 0.476], ["Mg", 0.1226, 0.7767, 0.8935], ["O", 0.6605, 0.5881, 0.63], ["O", 0.3157, 0.0478, 0.8631], ["O", 0.13, 0.1115, 0.9761], ["Mg", 0.5637, 0.1432, 0.5865], ["Mg", 0.4431, 0.851, 0.5924], ["O", 0.749, 0.289, 0.897], ["N", 0.6247, 0.625, 0.9829], ["O", 0.0434, 0.0256, 0.471], ["O", 0.2075, 0.0491, 0.5373], ["N", 0.0179, 0.7646, 0.9447], ["O", 0.9262, 0.2505, 0.9569], ["O", 0.6748, 0.1421, 0.6944], ["Mg", 0.0446, 0.6405, 0.6021], ["Mg", 0.8312, 0.5335, 0.6232], ["N", 0.1907, 0.7536, 0.6219], ["B", 0.3915, 0.9637, 0.8486], ["Mg", 0.2664, 0.5476, 0.8298], ["O", 0.7517, 0.979, 0.8254], ["O", 0.3406, 0.0216, 0.9539], ["Mg", 0.3606, 0.1305, 0.518], ["Mg", 0.3706, 0.728, 0.6689], ["N", 0.3818, 0.3924, 0.4556], ["Mg", 0.1787, 0.5378, 0.6808], ["O", 0.621, 0.0665, 0.8964], ["Mg", 0.1812, 0.9347, 0.4887], ["O", 0.8377, 0.5162, 0.963], ["O", 0.9116, 0.6824, 0.637], ["O", 0.6151, 0.4429, 0.4972], ["O", 0.4409, 0.0196, 0.5933], ["O", 0.4949, 0.3327, 0.9542], ["O", 0.3263, 0.7633, 0.7693], ["Mg", 0.3126, 0.0932, 0.6194], ["Mg", 0.4864, 0.9691, 0.9242], ["O", 0.2293, 0.7084, 0.7081], ["Mg", 0.9405, 0.2166, 0.8651], ["Mg", 0.9014, 0.8978, 0.726], ["Mg", 0.9105, 0.0662, 0.8091], ["Mg", 0.7001, 0.1532, 0.8489], ["O", 0.2922, 0.2704, 0.6011], ["N", 0.3621, 0.8841, 0.4613], ["Mg", 0.4876, 0.7699, 0.5038], ["B", 0.2668, 0.2895, 0.6415], ["N", 0.6466, 0.1483, 0.9767], ["Mg", 0.6404, 0.7199, 0.6799], ["Mg", 0.3392, 0.5997, 0.5774], ["Mg", 0.4178, 0.3709, 0.7473], ["B", 0.2569, 0.5567, 0.9074], ["O", 0.1289, 0.2246, 0.7366], ["Mg", 0.822, 0.8369, 0.6266], ["Mg", 0.6361, 0.4659, 0.7449], ["N", 0.5237, 0.4222, 0.7999], ["Mg", 0.7683, 0.3741, 0.4998], ["O", 0.0696, 0.5287, 0.4762], ["Mg", 0.4383, 0.7038, 0.8765], ["O", 0.7246, 0.8217, 0.5756], ["Mg", 0.252, 0.496, 0.4913], ["O", 0.8254, 0.2221, 0.8165], ["B", 0.2499, 0.6922, 0.7498], ["O", 0.7581, 0.5576, 0.8139], ["Mg", 0.0104, 0.1107, 0.7212], ["Mg", 0.2755, 0.9225, 0.776], ["O", 0.2833, 0.4623, 0.5486], ["Mg", 0.6811, 0.4992, 0.8668], ["O", 0.8826, 0.0639, 0.8869], ["Mg", 0.7512, 0.1766, 0.7511], ["Mg", 0.1939, 0.889, 0.5735], ["O", 0.4799, 0.5203, 0.6018], ["O", 0.2138, 0.2643, 0.9062], ["O", 0.6621, 0.8225, 0.7873], ["O", 0.2447, 0.2066, 0.4776], ["Mg", 0.1469, 0.0249, 0.8438], ["Mg", 0.7986, 0.1469, 0.9335], ["O", 0.1237, 0.9196, 0.7996], ["B", 0.6855, 0.9394, 0.7932], ["Mg", 0.6107, 0.4181, 0.6487], ["B", 0.5212, 0.3315, 0.8312], ["N", 0.189, 0.6023, 0.7733], ["Mg", 0.9721, 0.9482, 0.9299], ["O", 0.5497, 0.6114, 0.7681], ["Mg", 0.2226, 0.0852, 0.9166], ["Mg", 0.1775, 0.8765, 0.6896], ["Mg", 0.6402, 0.0702, 0.5037], ["O", 0.8187, 0.984, 0.959], ["O", 0.0239, 0.3507, 0.8886], ["O", 0.4962, 0.3495, 0.8726], ["B", 0.4056, 0.9122, 0.7107], ["N", 0.0054, 0.4656, 0.5914], ["O", 0.269, 0.6687, 0.8898], ["N", 0.7683, 0.8433, 0.686], ["O", 0.0129, 0.4859, 0.7044], ["N", 0.7035, 0.0376, 0.5618], ["Mg", 0.05, 0.7694, 0.7985], ["O", 0.8757, 0.993, 0.6073], ["O", 0.7725, 0.3519, 0.7464], ["O", 0.8591, 0.5322, 0.8852], ["O", 0.6135, 0.8928, 0.5187], ["Mg", 0.279, 0.1524, 0.721], ["N", 0.3183, 0.5206, 0.9444], ["B", 0.6814, 0.9143, 0.5532], ["O", 0.4171, 0.9646, 0.8068], ["O", 0.5592, 0.2187, 0.8216], ["Mg", 0.8773, 0.692, 0.6957], ["B", 0.5861, 0.5591, 0.4961], ["Mg", 0.0699, 0.3235, 0.6903], ["O", 0.5368, 0.3985, 0.7025], ["B", 0.9283, 0.5002, 0.5598], ["O", 0.8466, 0.4187, 0.5463], ["O", 0.5007, 0.7167, 0.6286], ["Mg", 0.5884, 0.238, 0.9139], ["N", 0.9306, 0.7282, 0.7554], ["Mg", 0.4937, 0.1077, 0.7837], ["Mg", 0.7515, 0.944, 0.8859], ["O", 0.4295, 0.201, 0.7405], ["O", 0.4412, 0.8787, 0.873], ["Mg", 0.5073, 0.5181, 0.949], ["Mg", 0.5207, 0.2297, 0.6863], ["B", 0.2573, 0.7434, 0.5205], ["O", 0.6098, 0.6402, 0.5248], ["N", 0.3075, 0.9749, 0.7176], ["O", 0.5414, 0.273, 0.6257], ["Mg", 0.8411, 0.4428, 0.704], ["N", 0.1404, 0.7905, 0.5237], ["O", 0.8742, 0.3698, 0.4516], ["Mg", 0.0023, 0.0569, 0.6403], ["O", 0.9997, 0.4348, 0.8016], ["N", 0.2642, 0.8391, 0.633]]}, "structure_after_r2scan": {"lattice_angstrom": [[11.361, 0.0, 0.0], [0.0, 11.361, 0.0], [0.0, 0.0, 33.027]], "sites_fractional": [["Ge", 0.9625, 0.9578, 0.4258], ["Ge", 0.2732, 0.2687, 0.4298], ["Ge", 0.9759, 0.4697, 0.4306], ["Ge", 0.2762, 0.7515, 0.4322], ["Ge", 0.4451, 0.9829, 0.4345], ["Ge", 0.7565, 0.2508, 0.4251], ["Ge", 0.4636, 0.4849, 0.4243], ["Ge", 0.8087, 0.7929, 0.4343], ["Ge", 0.1193, 0.3657, 0.3883], ["Ge", 0.3665, 0.1223, 0.3851], ["Ge", 0.1213, 0.8589, 0.3891], ["Ge", 0.3694, 0.6256, 0.3815], ["Ge", 0.6185, 0.3762, 0.3869], ["Ge", 0.8732, 0.113, 0.3849], ["Ge", 0.6199, 0.8763, 0.3986], ["Ge", 0.8715, 0.626, 0.3898], ["Ge", 0.9975, 0.2447, 0.3436], ["Ge", 0.2416, 0.9932, 0.3443], ["Ge", 0.9983, 0.7411, 0.3436], ["Ge", 0.2399, 0.4954, 0.3432], ["Ge", 0.4983, 0.2459, 0.3436], ["Ge", 0.737, 0.9916, 0.3453], ["Ge", 0.5066, 0.7551, 0.3455], ["Ge", 0.7481, 0.5012, 0.3448], ["Ge", 0.125, 0.125, 0.301], ["Ge", 0.375, 0.375, 0.301], ["Ge", 0.125, 0.625, 0.301], ["Ge", 0.375, 0.875, 0.301], ["Ge", 0.625, 0.125, 0.301], ["Ge", 0.875, 0.375, 0.301], ["Ge", 0.625, 0.625, 0.301], ["Ge", 0.875, 0.875, 0.301], ["Ge", 0.0, 0.0, 0.258], ["Ge", 0.25, 0.25, 0.258], ["Ge", 0.0, 0.5, 0.258], ["Ge", 0.25, 0.75, 0.258], ["Ge", 0.5, 0.0, 0.258], ["Ge", 0.75, 0.25, 0.258], ["Ge", 0.5, 0.5, 0.258], ["Ge", 0.75, 0.75, 0.258], ["Ge", 0.125, 0.375, 0.215], ["Ge", 0.375, 0.125, 0.215], ["Ge", 0.125, 0.875, 0.215], ["Ge", 0.375, 0.625, 0.215], ["Ge", 0.625, 0.375, 0.215], ["Ge", 0.875, 0.125, 0.215], ["Ge", 0.625, 0.875, 0.215], ["Ge", 0.875, 0.625, 0.215], ["Ge", 0.0, 0.25, 0.172], ["Ge", 0.25, 0.0, 0.172], ["Ge", 0.0, 0.75, 0.172], ["Ge", 0.25, 0.5, 0.172], ["Ge", 0.5, 0.25, 0.172], ["Ge", 0.75, 0.0, 0.172], ["Ge", 0.5, 0.75, 0.172], ["Ge", 0.75, 0.5, 0.172], ["Ge", 0.125, 0.125, 0.129], ["Ge", 0.375, 0.375, 0.129], ["Ge", 0.125, 0.625, 0.129], ["Ge", 0.375, 0.875, 0.129], ["Ge", 0.625, 0.125, 0.129], ["Ge", 0.875, 0.375, 0.129], ["Ge", 0.625, 0.625, 0.129], ["Ge", 0.875, 0.875, 0.129], ["Ge", 0.0051, 0.9915, 0.0853], ["Ge", 0.2466, 0.2576, 0.084], ["Ge", 0.0008, 0.4963, 0.0841], ["Ge", 0.2516, 0.7515, 0.0858], ["Ge", 0.4957, 0.0034, 0.086], ["Ge", 0.7548, 0.2484, 0.0869], ["Ge", 0.4982, 0.5011, 0.0851], ["Ge", 0.7543, 0.754, 0.0866], ["Ge", 0.1244, 0.3773, 0.0348], ["Ge", 0.3809, 0.1399, 0.0425], ["Ge", 0.133, 0.8698, 0.0387], ["Ge", 0.3697, 0.627, 0.041], ["Ge", 0.6358, 0.3807, 0.0452], ["Ge", 0.8754, 0.1156, 0.0455], ["Ge", 0.625, 0.8789, 0.045], ["Ge", 0.8905, 0.6404, 0.0439], ["Ge", 0.0097, 0.2118, 0.9977], ["Ge", 0.2469, 0.0249, 0.0002], ["Ge", 0.0509, 0.711, 0.994], ["Ge", 0.2216, 0.5418, 0.9938], ["Ge", 0.5342, 0.2419, 0.0011], ["Ge", 0.7239, 0.0239, 0.0024], ["Ge", 0.5222, 0.7384, 0.0024], ["Ge", 0.7385, 0.5345, 0.0074], ["Mg", 0.3419, 0.3425, 0.9125], ["N", 0.1734, 0.4547, 0.8819], ["B", 0.7748, 0.05, 0.5888], ["Mg", 0.9042, 0.2779, 0.5814], ["O", 0.2512, 0.4365, 0.7217], ["O", 0.8562, 0.0263, 0.753], ["Mg", 0.8165, 0.6521, 0.8505], ["O", 0.0304, 0.1358, 0.8252], ["O", 0.2671, 0.6574, 0.4791], ["B", 0.4753, 0.5212, 0.8002], ["O", 0.4048, 0.5797, 0.8275], ["Mg", 0.7682, 0.1943, 0.6577], ["O", 0.0925, 0.9387, 0.8971], ["N", 0.0473, 0.1955, 0.5569], ["O", 0.4689, 0.2205, 0.5402], ["O", 0.839, 0.7311, 0.4831], ["Mg", 0.993, 0.4888, 0.8561], ["O", 0.7854, 0.1675, 0.599], ["O", 0.5122, 0.5916, 0.4629], ["O", 0.7133, 0.5619, 0.7139], ["O", 0.7591, 0.7553, 0.8966], ["Mg", 0.1369, 0.355, 0.5789], ["Mg", 0.0747, 0.1589, 0.4979], ["B", 0.2088, 0.4588, 0.7596], ["O", 0.227, 0.3743, 0.7894], ["Mg", 0.8038, 0.3662, 0.7996], ["O", 0.7604, 0.3657, 0.6524], ["Mg", 0.6279, 0.9434, 0.7057], ["O", 0.5459, 0.5741, 0.8997], ["O", 0.1134, 0.0222, 0.6003], ["Mg", 0.859, 0.376, 0.9257], ["O", 0.9939, 0.6717, 0.8509], ["Mg", 0.7221, 0.6486, 0.7692], ["O", 0.2572, 0.1603, 0.6626], ["Mg", 0.414, 0.3328, 0.5822], ["Mg", 0.471, 0.7528, 0.7705], ["O", 0.5087, 0.8054, 0.9523], ["N", 0.4696, 0.8135, 0.7062], ["Mg", 0.5065, 0.2819, 0.4859], ["O", 0.1645, 0.348, 0.6478], ["N", 0.3376, 0.7382, 0.5459], ["B", 0.5242, 0.5831, 0.6163], ["B", 0.1123, 0.0933, 0.5655], ["Mg", 0.7531, 0.6909, 0.5329], ["N", 0.1958, 0.6255, 0.6269], ["Mg", 0.9873, 0.5345, 0.7584], ["Mg", 0.8695, 0.6369, 0.9295], ["B", 0.1258, 0.3373, 0.8928], ["O", 0.6128, 0.9982, 0.7663], ["O", 0.0076, 0.9353, 0.6896], ["O", 0.6905, 0.2075, 0.4741], ["Mg", 0.0801, 0.2692, 0.791], ["O", 0.9374, 0.1728, 0.6721], ["O", 0.9043, 0.6036, 0.5487], ["Mg", 0.9962, 0.6665, 0.5012], ["Mg", 0.6263, 0.6997, 0.9279], ["O", 0.4699, 0.0868, 0.4759], ["Mg", 0.1002, 0.7586, 0.8928], ["O", 0.6358, 0.5591, 0.6292], ["O", 0.292, 0.0226, 0.8618], ["O", 0.1192, 0.1044, 0.9771], ["Mg", 0.5366, 0.1205, 0.5874], ["Mg", 0.4136, 0.8258, 0.594], ["O", 0.7287, 0.2812, 0.8976], ["N", 0.6129, 0.6128, 0.9833], ["O", 0.0289, 0.015, 0.4707], ["O", 0.1912, 0.0384, 0.5353], ["N", 0.9981, 0.7492, 0.9447], ["O", 0.9145, 0.2341, 0.9562], ["O", 0.6519, 0.1158, 0.6943], ["Mg", 0.0208, 0.6205, 0.6047], ["Mg", 0.8074, 0.5065, 0.6237], ["N", 0.1565, 0.7465, 0.6256], ["B", 0.3677, 0.9386, 0.8472], ["Mg", 0.2426, 0.5202, 0.8281], ["O", 0.7204, 0.9553, 0.8263], ["O", 0.3226, 0.0101, 0.953], ["Mg", 0.3383, 0.1255, 0.5181], ["Mg", 0.3373, 0.703, 0.6655], ["N", 0.3695, 0.3823, 0.454], ["Mg", 0.1526, 0.5129, 0.6779], ["O", 0.5954, 0.0498, 0.8969], ["Mg", 0.1675, 0.9243, 0.4884], ["O", 0.8261, 0.4994, 0.9648], ["O", 0.8813, 0.6586, 0.6368], ["O", 0.6011, 0.4267, 0.4948], ["O", 0.4239, 0.9942, 0.5966], ["O", 0.4797, 0.3206, 0.9548], ["O", 0.2991, 0.7337, 0.7692], ["Mg", 0.2804, 0.0266, 0.6251], ["Mg", 0.4618, 0.9491, 0.9228], ["O", 0.2033, 0.6792, 0.7076], ["Mg", 0.9142, 0.2001, 0.8635], ["Mg", 0.8738, 0.8708, 0.7262], ["Mg", 0.8817, 0.0417, 0.8107], ["Mg", 0.6665, 0.1254, 0.8468], ["O", 0.2714, 0.2451, 0.5981], ["N", 0.3471, 0.8752, 0.4601], ["Mg", 0.4764, 0.7517, 0.5036], ["B", 0.2347, 0.2535, 0.6373], ["N", 0.6369, 0.1411, 0.9767], ["Mg", 0.6096, 0.6961, 0.6803], ["Mg", 0.3083, 0.5813, 0.578], ["Mg", 0.3873, 0.3434, 0.7456], ["B", 0.2339, 0.5407, 0.9071], ["O", 0.102, 0.1964, 0.7366], ["Mg", 0.7928, 0.8145, 0.6272], ["Mg", 0.6071, 0.4392, 0.7447], ["N", 0.4924, 0.3948, 0.7979], ["Mg", 0.7544, 0.3589, 0.4978], ["O", 0.0539, 0.5149, 0.4749], ["Mg", 0.416, 0.6789, 0.8759], ["O", 0.7026, 0.8036, 0.574], ["Mg", 0.2336, 0.4814, 0.4899], ["O", 0.7945, 0.1977, 0.8164], ["B", 0.2235, 0.663, 0.749], ["O", 0.731, 0.5286, 0.816], ["Mg", 0.9843, 0.0815, 0.721], ["Mg", 0.2464, 0.8925, 0.7751], ["O", 0.2528, 0.4476, 0.5471], ["Mg", 0.664, 0.4647, 0.8717], ["O", 0.8569, 0.0466, 0.8854], ["Mg", 0.7263, 0.1496, 0.7514], ["Mg", 0.1686, 0.8594, 0.5733], ["O", 0.453, 0.4984, 0.6002], ["O", 0.1974, 0.247, 0.905], ["O", 0.6354, 0.7972, 0.7874], ["O", 0.2261, 0.2027, 0.4762], ["Mg", 0.1217, 0.0033, 0.8433], ["Mg", 0.7834, 0.1346, 0.9331], ["O", 0.0979, 0.8923, 0.8007], ["B", 0.6567, 0.9141, 0.7936], ["Mg", 0.5879, 0.3938, 0.6493], ["B", 0.4936, 0.306, 0.8296], ["N", 0.1626, 0.5729, 0.7725], ["Mg", 0.949, 0.928, 0.9295], ["O", 0.5256, 0.5863, 0.7686], ["Mg", 0.2005, 0.0685, 0.916], ["Mg", 0.147, 0.8429, 0.6849], ["Mg", 0.6218, 0.0572, 0.5035], ["O", 0.801, 0.9718, 0.9585], ["O", 0.0051, 0.3298, 0.8873], ["O", 0.477, 0.326, 0.8716], ["B", 0.3762, 0.8846, 0.7104], ["N", 0.9792, 0.4464, 0.5932], ["O", 0.2456, 0.6528, 0.89], ["N", 0.7398, 0.8173, 0.6865], ["O", 0.9872, 0.4574, 0.7037], ["N", 0.6806, 0.0198, 0.5613], ["Mg", 0.0206, 0.7444, 0.7983], ["O", 0.8472, 0.9708, 0.6084], ["O", 0.7442, 0.3252, 0.7464], ["O", 0.8403, 0.514, 0.887], ["O", 0.5977, 0.8784, 0.5157], ["Mg", 0.2497, 0.123, 0.719], ["N", 0.2974, 0.5051, 0.9442], ["B", 0.6603, 0.8968, 0.5517], ["O", 0.39, 0.9368, 0.8052], ["O", 0.5274, 0.1921, 0.8195], ["Mg", 0.8464, 0.6671, 0.6955], ["B", 0.5743, 0.5433, 0.4955], ["Mg", 0.0485, 0.2956, 0.6896], ["O", 0.5088, 0.3747, 0.702], ["B", 0.9106, 0.483, 0.5597], ["O", 0.83, 0.4028, 0.5445], ["O", 0.4786, 0.6908, 0.6294], ["Mg", 0.5703, 0.2206, 0.915], ["N", 0.9024, 0.7001, 0.7552], ["Mg", 0.4639, 0.0808, 0.7812], ["Mg", 0.7263, 0.9268, 0.8875], ["O", 0.4021, 0.1733, 0.7369], ["O", 0.4204, 0.8555, 0.8718], ["Mg", 0.4872, 0.5043, 0.9521], ["Mg", 0.5018, 0.2047, 0.6864], ["B", 0.243, 0.7266, 0.5173], ["O", 0.6006, 0.6221, 0.5245], ["N", 0.2763, 0.9451, 0.7167], ["O", 0.5182, 0.25, 0.6267], ["Mg", 0.8157, 0.4158, 0.7044], ["N", 0.1268, 0.7756, 0.5202], ["O", 0.8614, 0.3601, 0.4497], ["Mg", 0.9789, 0.0311, 0.6394], ["O", 0.9711, 0.4097, 0.8013], ["N", 0.2536, 0.8322, 0.6312]]}, "definitions": "The barrier for holes is the channel's valence edge less the insulator's, and that for electrons is the insulator's conduction edge less the channel's. By our own rule, the glass's valence edge passes over one filled level for every 20 anions, which in oxides usually puts it 0.2 to 0.7 eV under the highest, and with nitrogen can put it further. Its conduction edge passes over up to as many empty levels that are spread over fewer than ten atoms.", "notes_on_the_results": {"why_null": "Most of this design's stacks have no gap, so charge can cross their interfaces and pin the line-up. The mean barriers are left null, as are those of each stack with no gap."}, "run_times": ["r²SCAN and HSE06 on the channel's crystal in our DFT code (8 atoms): 44 s on 16 vCPUs (Intel Xeon).", "melt, quench and vibrations of the glass with PET-MAD, 6 runs (140 atoms): 2,367 to 2,577 s each on 4 vCPUs (AMD EPYC).", "r²SCAN relaxation of the glass in our DFT code, 6 runs (140 atoms): 240 to 1,076 s each on 16 vCPUs (Intel Xeon).", "levels of the glass in our DFT code, once with HSE06 and twice with dielectric-dependent PBE0, 6 runs (140 atoms): 317 to 1,332 s each on 16 vCPUs (AMD EPYC, Intel Xeon).", "melt and quench of the insulator on the channel with PET-MAD, 10 runs (272 atoms): 751 to 1,370 s each on 16 vCPUs (AMD EPYC, Intel Xeon).", "r²SCAN relaxation of the stack in our DFT code, 10 runs (272 atoms): 506 to 1,845 s each on 16 vCPUs (AMD EPYC, Intel Xeon)."]}